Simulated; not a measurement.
{"formula": "Sr6InCr(BO3)6", "space_group": "R-3", "property": "dielectric response", "method": {"name": "r²SCAN+U (U = 1 eV on Cr) finite displacements for the vibrations and the Born charges, by forces and Berry phases, and HSE06 perturbation theory for the electronic permittivity, at 0 K, in its magnetic order", "program": "dft", "known_error": "In our tests of this method on magnetic insulators in which HSE06 gave a value, most of them with a U, the electronic permittivity was typically 5% from the measured one (12 crystals, whose mean errors reached 10%), and the static one typically 7% (15, many measured at room temperature, whose mean errors reached 21%)."}, "notes": ["Perturbation theory here doesn't take r²SCAN with spin, so the electronic permittivity is HSE06's, on the same structure.", "The indices and the reflectance, at normal incidence, hold well below the gap and above the vibrations, and the polarisability is by Clausius and Mossotti's relation. A single permittivity is a mean over directions, and the single index and the reflectance follow from the mean electronic permittivity. The principal indices are listed lowest first, and the birefringence is their spread.", "Tensors have x along a and y in the plane of a and b, and a Born tensor is that of the atom at its site's listed position, with a row for each direction of the field. An element's sites are numbered in the structure's order.", "The listed frequencies are harmonic, at Γ and transverse, with each degenerate set given once. Stability away from Γ wasn't calculated.", "The remaining notes are on the crystal's structure and ground state.", "In our tests on oxides, the gap in r²SCAN with a U missed measured ones by 0.5 eV on average, and was about as often too wide as too narrow.", "r²SCAN+U can choose the wrong magnetic order, or give one to a crystal that really has none."], "caution": "The crystal's structure or ground state is in some doubt; see the notes after the results.", "values": {"static_permittivity": 9.64, "electronic_permittivity": 3.07, "ionic_permittivity": 6.56, "refractive_index": 1.75, "principal_refractive_indices": [1.74, 1.74, 1.779], "birefringence": 0.039, "reflectance_below_the_gap": 0.075, "electronic_polarisability_Å3_per_formula_unit": 37.5, "static_permittivity_tensor": [[9.56, 0, 0], [0, 9.56, 0], [0, 0, 9.79]], "electronic_permittivity_tensor": [[3.03, 0, 0], [0, 3.03, 0], [0, 0, 3.16]], "born_charges_e": [{"site": "Sr", "mean": 2.52, "tensor": [[2.63, 0.26, 0.04], [0.24, 2.58, 0.05], [0.09, -0.11, 2.35]]}, {"site": "In", "mean": 3.26, "tensor": [[2.98, -0.14, 0], [0.14, 2.98, 0], [0, 0, 3.83]]}, {"site": "Cr", "mean": 3.12, "tensor": [[2.95, -0.1, 0], [0.1, 2.95, 0], [0, 0, 3.47]]}, {"site": "B", "mean": 2.11, "tensor": [[2.06, -0.8, -0.07], [-0.96, 1.44, -0.6], [-0.34, -0.34, 2.84]]}, {"site": "O1", "mean": -1.91, "tensor": [[-2.07, 0.42, -0.22], [0.63, -1.95, 0.36], [-0.24, 0.27, -1.72]]}, {"site": "O2", "mean": -1.88, "tensor": [[-1.98, -0.08, -0.3], [-0.12, -1.64, -0.12], [-0.44, -0.18, -2.04]]}, {"site": "O3", "mean": -1.9, "tensor": [[-1.41, 0.19, -0.21], [0.12, -1.63, 0.68], [-0.1, 0.66, -2.65]]}], "infrared_active_frequencies_cm-1": [105, 109, 121, 128, 157, 162, 176, 192, 210, 225, 233, 248, 257, 284, 304, 312, 351, 358, 403, 407, 581, 585, 609, 628, 746, 753, 928, 935, 1195, 1220, 1291, 1306], "permittivity_that_each_adds": [0.31, 0.57, 0.12, 0.23, 0.59, 0.02, 0.37, 0.51, 1.51, 0.38, 0.09, 0.0, 0.26, 0.13, 0.05, 0.05, 0.42, 0.13, 0.03, 0.17, 0.02, 0.0, 0.0, 0.02, 0.11, 0.01, 0.0, 0.0, 0.24, 0.05, 0.16, 0.01], "other_optical_frequencies_cm-1": [101, 107, 120, 137, 153, 159, 172, 206, 212, 218, 247, 248, 283, 285, 305, 324, 347, 434, 576, 587, 613, 615, 760, 765, 933, 941, 1200, 1287, 1293, 1319], "highest_polar_longitudinal_frequency_cm-1": 1352}, "structure": {"cell": {"a": 12.094, "c": 9.091}, "sites": [["Sr", "18f", 0.0408, 0.472, 0.3052], ["In", "3a", 0, 0, 0], ["Cr", "3b", 0, 0, 0.5], ["B", "18f", 0.0563, 0.1894, 0.2378], ["O", "18f", 0.0092, 0.2639, 0.1877], ["O", "18f", 0.0286, 0.8737, 0.1463], ["O", "18f", 0.0454, 0.1576, 0.3855]], "relaxed_in": "r²SCAN+U (U = 1 eV on Cr)", "starting_structure": "a calculated one from the Materials Cloud three-dimensional crystals database, as copied in the data set Massive Atomic Diversity"}, "ground_state": {"method": "r²SCAN+U", "program": "dft", "energy_above_hull_meV_per_atom": 0, "magnetic_order": "ferromagnetic", "kind_of_order_is_decided_in_this_method": false}, "notes_on_the_results": {"notes": ["Of the 6.56 that the ions add to the mean permittivity, 1.51 comes from the vibration at 210 cm⁻¹ (kinetic energy 63% O and 22% Sr), 0.59 from that at 157 cm⁻¹ (30% O, 29% Sr, 23% In and 14% Cr) and 0.57 from that at 109 cm⁻¹ (80% Sr and 12% In). The lowest vibration that adds 0.1 or more is at 105 cm⁻¹ (86% Sr), and adds 0.31. The polar vibrations' mean frequency, weighted by what each adds and taken over inverse squares, is 179 cm⁻¹.", "The lowest optical vibration's kinetic energy is 95% Sr, and the highest one's 70% B and 30% O.", "The structure's symmetry forbids piezoelectricity.", "For comparison, the crystal was relaxed again and calculated wholly in PBEsol, with a U of 2.8 eV on Cr. Its volume there is 1.5% smaller. That gives a mean electronic permittivity of 3.48 and a static one of 10.6, with the lowest vibration at 98 cm⁻¹. That relaxation, and any run in PBEsol with phonons or Berry phases, count in this record's times, but not in its values.", "The remaining notes are on the crystal's structure and ground state.", "The magnetic order is undecided, since the lowest states are too close to rank with confidence. The spins lie 7.6 Å or more apart and hardly couple, so they would be paramagnetic at all but the lowest temperatures.", "The gap depends on the order: in r²SCAN+U and on the same k-points, another state, with opposed spins and no net moment, has a gap that is 0.09 eV wider."]}, "run_times": {"this_property": ["r²SCAN+U finite-difference Γ-point phonons with their ground state (32 atoms, 3×3×3 k-mesh, spin-polarised): 17 min on 16 vCPUs (AMD EPYC).", "r²SCAN+U single point with Berry-phase polarisation, 33 runs (32 atoms, 3×3×3 k-mesh, spin-polarised): 46 s to 2.1 min each on 16 vCPUs (AMD EPYC), summing to 53 min.", "HSE06 single point (32 atoms, 2×2×2 k-mesh, spin-polarised): 31 s on 16 vCPUs (AMD EPYC).", "HSE06 DFPT permittivity and Born charges with their ground state (32 atoms, 2×2×2 k-mesh, spin-polarised): 6.7 min on 32 vCPUs (AMD EPYC).", "PBEsol+U single point (32 atoms, 3×3×3 k-mesh, spin-polarised): 14 s on 4 vCPUs (AMD EPYC).", "PBEsol+U single point (32 atoms, 100 k-points, spin-polarised): 16 s on 16 vCPUs (AMD EPYC).", "PBEsol+U relaxation (32 atoms, 3×3×3 k-mesh, spin-polarised, 6 steps): 12 s on 16 vCPUs (AMD EPYC).", "PBEsol+U single point with band energies, 2 runs (32 atoms, 100 k-points, spin-polarised): 26 s (bands at 60 k-points) and 27 s (bands at 51 k-points) on 16 vCPUs (AMD EPYC).", "PBEsol+U DFPT Γ-point phonons, permittivity and Born charges with their ground state (32 atoms, 3×3×3 k-mesh, 4×4×4 k-mesh for the field's response in a reduced basis, spin-polarised): 17 min on 16 vCPUs (AMD EPYC).", "Together these used 27 vCPU-hours."]}}